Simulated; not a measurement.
{"series": "Permittivity and gap: anatase TiO₂ with 2 M for Ti and 2 N for O in 8 formula units, in the lowest arrangement found, stress-free", "what_changes": "M", "about": "These values are gathered from the members' own records, and the series may have further members that aren't given here. A pair of members is compared in the methods that have both. The methods disagree on it if two put it in opposite orders, each by more than any stated margin, and it's otherwise too close to tell if one is within that margin. Signs are counted likewise. A percentage is null where the mean size is within the margin. Agreement between methods doesn't show that they're right.", "quantities": [{"quantity": "1000 over the mean static permittivity", "methods_and_checks": ["DFT in VASP at 0 K, in small ordered cells, from structures that the learned potential PET-MAD proposed. Each functional has its own relaxations. A ferroelectric cell's permittivity is that of one frozen domain. So a dopant or strain that makes it more polar can lower it here, and yet raise it at room temperature, by bringing the Curie point nearer. No such permittivity has a check against measurements. Of the checks against measurements that bear on such cells, r²SCAN+rVV10 passed 1 and missed 3, as the members' records say. It missed the check of changes with doping and alloying. A doped cell is one arrangement in one shape of cell, either of which can decide the sign of a change."], "members": [{"member": "P", "note": "As the cell repeats, its added P atoms form endless sheets of sites under 4 Å apart. By formal charges, its ions' shifts give a polarisation in µC/cm² of 22.6 in r²SCAN+rVV10, 22.3 in PBEsol and 23.1 in the LDA. Its own record lists a doubt.", "r²SCAN+rVV10": 42.7, "PBEsol": 41.2, "LDA": 44.6}, {"member": "Sb", "note": "As the cell repeats, its added Sb atoms form endless sheets of sites under 4 Å apart. By formal charges, its ions' shifts give a polarisation in µC/cm² of 8.1 in r²SCAN+rVV10, 8.3 in PBEsol and 7.9 in the LDA. Its own record lists a doubt.", "r²SCAN+rVV10": 13.6, "PBEsol": 5.6, "LDA": 22.8}, {"member": "Ta", "note": "As the cell repeats, its added Ta atoms form endless sheets of sites under 4 Å apart.", "r²SCAN+rVV10": 20.6, "PBEsol": 18.4, "LDA": 21.5}, {"member": "V", "note": "As the cell repeats, its added V atoms form endless sheets of sites under 4 Å apart. By formal charges, its ions' shifts give a polarisation in µC/cm² of 11 in r²SCAN+rVV10, 10.7 in PBEsol and 10.9 in the LDA. Its own record lists a doubt.", "r²SCAN+rVV10": 24.7, "PBEsol": 22.9, "LDA": 25.6}], "agreement": {"margin": 0.5, "all methods": {"on_each_member's_sign": {"agree": 4, "disagree": 0}, "on_each_pair's_order": {"agree": 5, "disagree": 1}}, "PBEsol against r²SCAN+rVV10": {"on_each_member's_sign": {"agree": 4, "disagree": 0}, "on_each_pair's_order": {"agree": 6, "disagree": 0}, "mean_difference": -3.38, "mean_absolute_difference_as_percent_of_the_mean_size": 13.3, "mean_absolute_difference_in_changes_between_members_as_percent_of_their_mean_size": 21.8}, "LDA against r²SCAN+rVV10": {"on_each_member's_sign": {"agree": 4, "disagree": 0}, "on_each_pair's_order": {"agree": 5, "disagree": 1}, "mean_difference": 3.23, "mean_absolute_difference_as_percent_of_the_mean_size": 12.7, "mean_absolute_difference_in_changes_between_members_as_percent_of_their_mean_size": 28.3}}}, {"quantity": "the permittivity between fields of ±1 MV/cm along the most polarisable axis", "methods_and_checks": ["DFT in VASP at 0 K, in small ordered cells, from structures that the learned potential PET-MAD proposed. Each functional has its own relaxations. Of the checks against measurements that bear on such cells, r²SCAN+rVV10 passed none and missed 1, as the members' records say. A doped cell is one arrangement in one shape of cell, either of which can decide the sign of a change."], "members": [{"member": "P", "note": "As the cell repeats, its added P atoms form endless sheets of sites under 4 Å apart. Its own record lists a doubt.", "r²SCAN+rVV10": 27.1, "PBEsol": 28.2, "LDA": 26.0}, {"member": "Sb", "note": "As the cell repeats, its added Sb atoms form endless sheets of sites under 4 Å apart. Its own record lists a doubt.", "r²SCAN+rVV10": 72.7, "PBEsol": 81.9, "LDA": 60.0}, {"member": "Ta", "note": "As the cell repeats, its added Ta atoms form endless sheets of sites under 4 Å apart.", "r²SCAN+rVV10": 58.9, "PBEsol": 66.2, "LDA": 56.0}, {"member": "V", "note": "As the cell repeats, its added V atoms form endless sheets of sites under 4 Å apart. Its own record lists a doubt.", "r²SCAN+rVV10": 45.5, "PBEsol": 49.0, "LDA": 43.0}], "agreement": {"margin": 1.8, "all methods": {"on_each_member's_sign": {"agree": 4, "disagree": 0}, "on_each_pair's_order": {"agree": 6, "disagree": 0}}, "PBEsol against r²SCAN+rVV10": {"on_each_member's_sign": {"agree": 4, "disagree": 0}, "on_each_pair's_order": {"agree": 6, "disagree": 0}, "mean_difference": 5.28, "mean_absolute_difference_as_percent_of_the_mean_size": 10.3, "mean_absolute_difference_in_changes_between_members_as_percent_of_their_mean_size": 18.7}, "LDA against r²SCAN+rVV10": {"on_each_member's_sign": {"agree": 4, "disagree": 0}, "on_each_pair's_order": {"agree": 6, "disagree": 0}, "mean_difference": -4.8, "mean_absolute_difference_as_percent_of_the_mean_size": 9.4, "mean_absolute_difference_in_changes_between_members_as_percent_of_their_mean_size": 23.4}}}, {"quantity": "the gap, in eV", "methods_and_checks": ["DFT in VASP at 0 K, in small ordered cells, from structures that the learned potential PET-MAD proposed. Each functional has its own relaxations, but for the hybrids and any G₀W₀, which are on the r²SCAN+rVV10 structures. Of the checks against measurements that bear on such cells, HSE06 passed 1 and missed none, as the members' records say. A doped cell is one arrangement in one shape of cell, either of which can decide the sign of a change."], "members": [{"member": "P", "note": "As the cell repeats, its added P atoms form endless sheets of sites under 4 Å apart. Its own record lists a doubt.", "r²SCAN+rVV10": 2.19, "PBEsol": 1.84, "LDA": 1.87, "HSE06": 3.3, "dielectric-dependent hybrid": 3.37}, {"member": "Sb", "note": "As the cell repeats, its added Sb atoms form endless sheets of sites under 4 Å apart. Its own record lists a doubt.", "r²SCAN+rVV10": 1.79, "PBEsol": 1.47, "LDA": 1.44, "HSE06": 2.82, "dielectric-dependent hybrid": 2.75}, {"member": "Ta", "note": "As the cell repeats, its added Ta atoms form endless sheets of sites under 4 Å apart.", "r²SCAN+rVV10": 1.5, "PBEsol": 1.19, "LDA": 1.15, "HSE06": 2.37, "dielectric-dependent hybrid": 2.28}, {"member": "V", "note": "As the cell repeats, its added V atoms form endless sheets of sites under 4 Å apart. Its own record lists a doubt.", "r²SCAN+rVV10": 1.51, "PBEsol": 1.17, "LDA": 1.1, "HSE06": 2.47, "dielectric-dependent hybrid": 2.32}], "agreement": {"margin": 0.02, "all methods": {"on_each_member's_sign": {"agree": 4, "disagree": 0}, "on_each_pair's_order": {"agree": 5, "disagree": 1}}, "PBEsol against r²SCAN+rVV10": {"on_each_member's_sign": {"agree": 4, "disagree": 0}, "on_each_pair's_order": {"agree": 5, "disagree": 0, "too_close_to_tell": 1}, "mean_difference": -0.33, "mean_absolute_difference_as_percent_of_the_mean_size": 18.9, "mean_absolute_difference_in_changes_between_members_as_percent_of_their_mean_size": 6.0}, "LDA against r²SCAN+rVV10": {"on_each_member's_sign": {"agree": 4, "disagree": 0}, "on_each_pair's_order": {"agree": 5, "disagree": 0, "too_close_to_tell": 1}, "mean_difference": -0.357, "mean_absolute_difference_as_percent_of_the_mean_size": 20.5, "mean_absolute_difference_in_changes_between_members_as_percent_of_their_mean_size": 11.5}, "HSE06 against r²SCAN+rVV10": {"on_each_member's_sign": {"agree": 4, "disagree": 0}, "on_each_pair's_order": {"agree": 5, "disagree": 0, "too_close_to_tell": 1}, "mean_difference": 0.992, "mean_absolute_difference_as_percent_of_the_mean_size": 56.8, "mean_absolute_difference_in_changes_between_members_as_percent_of_their_mean_size": 33.6}, "dielectric-dependent hybrid against r²SCAN+rVV10": {"on_each_member's_sign": {"agree": 4, "disagree": 0}, "on_each_pair's_order": {"agree": 5, "disagree": 0, "too_close_to_tell": 1}, "mean_difference": 0.932, "mean_absolute_difference_as_percent_of_the_mean_size": 53.4, "mean_absolute_difference_in_changes_between_members_as_percent_of_their_mean_size": 57.4}}}]}